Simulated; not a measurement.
{"material": "amorphous La₅₉Nb₄₁ oxide", "nominal_atomic_percent": {"La": 20.27, "Nb": 14.09, "O": 65.64}, "how_its_cells_were_made": "The learned potential PET-MAD-S 1.6 cooled 6 melts of about 99 atoms (starting temperature 3600 to 4300 K) at 79 to 94 K/ps, with its pressure corrected to DFT's, to 45% of their starting temperature, and then to 300 K in a few ps. VASP, in r²SCAN+rVV10 without spin, then relaxed each glass's atoms and volume at 0 K. Springs kept the hot anions from pairing. So fast a quench leaves more disorder than a real glass has, and the composition may really crystallise or unmix.", "cell": "Number 2 of 6. One cell's values scatter about the glass's.", "atoms_in_the_cell": {"La": 20, "Nb": 14, "O": 65}, "structure": {"method": "A learned potential's quench, last relaxed in r²SCAN+rVV10 by our DFT code.", "cubic_cell_side_angstrom": 11.472, "positions_angstrom": {"La": [[5.36, 1.87, 2.02], [10.71, 7.69, 8.75], [1.84, 2.13, 7.99], [7.16, 6.34, 9.4], [1.73, 9.95, 6.88], [1.01, 5.41, 5.93], [10.2, 2.33, 5.28], [11.11, 10.93, 2.18], [4.95, 0.1, 9.24], [8.06, 9.8, 5.92], [2.02, 1.73, 4.17], [1.31, 7.24, 1.82], [6.09, 5.92, 1.74], [4.05, 4.17, 10.38], [4.92, 8.96, 0.36], [9.25, 7.61, 0.97], [4.84, 7.99, 6.04], [8.04, 2.49, 10.94], [11.4, 4.63, 11.01], [8.16, 5.95, 5.34]], "Nb": [[10.0, 0.43, 8.04], [11.15, 8.31, 4.65], [2.87, 4.33, 2.24], [1.73, 10.13, 10.62], [6.19, 2.94, 7.89], [3.55, 7.2, 9.09], [4.61, 4.76, 4.87], [7.51, 10.5, 1.81], [3.62, 10.26, 3.09], [8.11, 10.15, 9.76], [2.55, 1.34, 11.46], [4.66, 11.44, 5.85], [9.73, 4.39, 7.99], [9.05, 4.35, 2.13]], "O": [[7.06, 7.75, 6.33], [9.84, 3.16, 0.78], [6.25, 4.12, 9.43], [4.45, 1.76, 11.15], [8.59, 8.34, 10.03], [6.57, 10.44, 10.87], [7.67, 6.14, 0.1], [5.73, 1.17, 6.72], [7.32, 0.89, 1.27], [3.63, 5.84, 2.99], [9.15, 4.32, 9.8], [1.91, 2.82, 10.43], [3.26, 8.89, 10.07], [0.88, 0.29, 0.05], [5.54, 3.88, 6.17], [2.52, 0.31, 9.44], [9.02, 3.6, 3.79], [0.9, 6.92, 4.1], [7.28, 3.75, 1.5], [3.37, 10.91, 0.16], [9.07, 10.17, 0.74], [1.99, 5.13, 0.78], [11.09, 6.9, 10.89], [6.97, 8.6, 1.61], [1.03, 2.98, 6.0], [4.16, 3.29, 3.74], [2.57, 5.68, 9.32], [0.79, 9.5, 9.14], [0.3, 0.3, 7.56], [0.18, 7.79, 6.5], [10.28, 2.43, 8.06], [11.45, 5.08, 8.41], [2.82, 0.69, 6.25], [9.15, 0.38, 9.84], [0.19, 10.05, 4.91], [2.03, 11.06, 2.74], [4.8, 6.72, 10.81], [6.84, 1.58, 9.01], [4.26, 2.69, 8.39], [5.89, 10.11, 5.19], [4.61, 4.06, 1.19], [2.79, 7.89, 7.52], [4.27, 0.58, 3.98], [9.04, 0.56, 6.46], [9.6, 9.97, 8.12], [7.88, 3.69, 7.25], [2.67, 2.2, 1.69], [3.39, 5.69, 5.85], [11.29, 1.24, 3.61], [10.93, 8.58, 2.66], [8.38, 10.63, 3.41], [3.32, 9.64, 4.84], [8.21, 6.02, 2.8], [10.54, 5.54, 1.65], [3.46, 8.6, 2.17], [9.33, 7.99, 4.92], [10.19, 4.66, 6.03], [1.54, 4.06, 3.51], [1.0, 9.2, 0.54], [5.9, 6.02, 4.37], [4.23, 10.25, 7.33], [8.97, 6.21, 7.85], [5.35, 10.68, 2.12], [5.15, 6.88, 8.17], [6.99, 10.19, 8.33]]}}, "density": {"method": "The volume that VASP's r²SCAN+rVV10 gave after the learned potential's quench.", "known_error": "It was 4% from the measured density (root mean square) in 45 oxide glasses and dense films.", "g_per_cm3": 5.63}, "thermal_conductivity": {"method": "Calculated by the harmonic theory of Allen and Feldman, in r²SCAN+rVV10 without spin, by our plane-wave PAW DFT code. That relaxed the cell's atoms again at its volume, to 0.003 eV/Å, and found its force constants by perturbation theory, at 500 eV and Γ. They were interpolated to 4×4×4 wavevectors, with the long-ranged forces of the Born charges. A mode's diffusivity sums its couplings to the others by the heat flux, and we gave that sum's delta function a Gaussian's standard deviation of 0.96 meV, which is four spacings of the lower half of the modes. The modes have Bose–Einstein statistics, and the structure is frozen at every temperature. Anharmonicity, the long free paths of sound waves, any electrons' heat and a film's interfaces are left out.", "known_error": "It usually reads low, and it failed its check on films. For about 55 bulk oxide glasses at room temperature, it gave a median 0.8 of the measured value, and 0.65 to 1.1 for eight in ten. About a quarter of those were measured as diffusivities, which we multiplied by our own heat capacities. For 19 oxide and nitride films the median was 0.8 too, but that range was 0.5 to 1.6, and it predicted the changes between one laboratory's films no better than assuming none. In–Zn and In–Ga–Zn oxides read 0.45 to 0.75, and no oxide of Hf or Zr could be checked. Other temperatures are nearly unchecked, and the cold values can be much lower still, as Si₃N₄'s was at 100 K.", "cautions": ["Some of these results are doubtful; see the notes after them."], "at_300_k_w_per_m_k": 0.682, "along_x_y_and_z_at_300_k_w_per_m_k": [0.633, 0.723, 0.689], "by_temperature_w_per_m_k": {"100 K": 0.37, "150 K": 0.49, "200 K": 0.577, "250 K": 0.638, "300 K": 0.682, "400 K": 0.736, "500 K": 0.766, "600 K": 0.784}, "notes_on_the_results": {"cautions": ["In this cell, some interpolated modes away from Γ are imaginary, and are left out."]}}, "dielectric_response": {"method": "Perturbation theory in r²SCAN+rVV10 by our DFT code, on a shifted 2×2×2 mesh, with the ions' part from the harmonic modes at Γ. One soft mode can dominate that part in a cell.", "known_error": "These weren't themselves checked against measurements. In 356 oxide cells both constants were a median 2% above those of a method in VASP, whose static constant erred by about 25% against measured oxides. That one was 1.6 to 1.8 times too high for five of nine films with much La or Zr, and only 0.4 to 0.6 of the four highest measured constants, those of Nb₂O₅, SrTa₂O₆, LaLuO₃ and a bismuth borate.", "electronic_dielectric_constant": 4.27, "static_dielectric_constant": 24.7, "mean_born_charges_e": {"La": 4.25, "Nb": 5.43, "O": -2.48}}, "run_times": ["r²SCAN+rVV10 relaxation, perturbation theory with a field and Allen–Feldman sums in our DFT code (99 atoms): 748 s on 16 vCPUs (AMD EPYC)."]}